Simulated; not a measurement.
{"formula": "PbRu(PO4)2", "space_group": "C2/m", "property": "effective masses", "method": {"name": "r²SCAN without spin–orbit coupling or phonons, as the bare bands' conductivity masses, averaged over each edge's carriers at 300 K", "program": "The DFT code and BoltzTraP2 26.3.1"}, "notes": ["A carrier's mass is the harmonic mean over directions.", "The distance to the next band is the least at one k-point, among the states within 0.1 eV of the edge.", "The masses are averaged over magnetic domains.", "Spin–orbit coupling on its heavy atoms can change the masses markedly.", "The moments are held in their order, which a real crystal may have lost at 300 K. Another order, even of nearly the same energy, can halve or double a heavy mass.", "The remaining notes are on the crystal's structure and ground state.", "The magnetic orders were compared without spin–orbit coupling, which is strong on Ru, and can change which is lowest.", "r²SCAN can choose the wrong magnetic order, or give one to a crystal that really has none."], "caution": "Some of these results are doubtful; see the notes after them.", "values": {"electron_mass_mₑ": 6.2, "electron_masses_by_direction_mₑ": {"along [101]": 4.7, "at 5° from [10−1]": 5.5, "along b": 11}, "electron_density_of_states_mass_mₑ": 8.6, "effective_density_of_conduction_states_at_300_K_per_cm3": 6.3e+20, "distance_to_the_next_conduction_band_of_its_spin_eV": 0.06, "hole_mass_mₑ": 2.8, "hole_masses_by_direction_mₑ": {"along c": 1.3, "along b": 3.9, "normal to the bc plane": 29}, "hole_density_of_states_mass_mₑ": 5.2, "effective_density_of_valence_states_at_300_K_per_cm3": 3e+20, "distance_to_the_next_valence_band_of_its_spin_eV": 0.53}, "structure": {"cell": {"a": 8.007, "b": 5.231, "c": 7.479, "beta": 93.98}, "sites": [["Pb", "2a", 0, 0, 0], ["Ru", "2c", 0, 0, 0.5], ["P", "4i", 0.3682, 0, 0.7107], ["O", "4i", 0.2408, 0, 0.5472], ["O", "4i", 0.3025, 0, 0.8947], ["O", "8j", 0.02, 0.2573, 0.3046]], "relaxed_in": "r²SCAN", "starting_structure": "a calculated one from the Open Quantum Materials Database"}, "ground_state": {"method": "r²SCAN", "program": "dft", "energy_above_hull_meV_per_atom": 4, "magnetic_order": "antiferromagnetic"}, "notes_on_the_results": {"notes": ["The gap of these bands, 0.58 eV, is well under HSE06's, 2.05, but HSE06 can overstate the gaps of such compounds, so either may be the nearer.", "The real crystal may be a metal, without these band edges.", "The magnetic cell is twice as large as the crystal's primitive cell. That folds the bands, so the next band can be the same one, brought from another wavevector.", "The remaining notes are on the crystal's structure and ground state.", "Without a U, the gap in r²SCAN of a compound with moments on an open d shell can be several times too narrow."], "on_the_method": {"known_error": "We have no test on magnets or on bands as narrow as its electrons', whose masses depend strongly on the functional, and whose real carriers often hop as small polarons."}}, "run_times": {"this_property": ["r²SCAN single point with band energies, 6 runs (24 atoms, 128 k-points, spin-polarised): from 42 s (bands at 261 k-points) to 3.2 min (bands at 320 k-points) on 16 vCPUs (Intel Xeon), summing to 8.5 min.", "BoltzTraP2, band interpolation and Boltzmann transport (24 atoms, 6 bands, 622 irreducible k-points): 9 s on 4 vCPUs (AMD EPYC).", "Together these used 2.3 vCPU-hours."]}}